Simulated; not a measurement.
{"material": "rutile TiO₂ with 2 Nd for Ti and 1 O vacancy in 12 formula units, in the lowest arrangement found, stress-free", "wanted": "its energy against competing phases", "series": ["rutile TiO₂ with 2 M for Ti and 1 O vacancy in 12 formula units, in the lowest arrangement found, stress-free: M changes", "rutile TiO₂ with n times 2 Nd for Ti and 1 O vacancy, in the lowest arrangement found, stress-free: the share changes"], "method": "Plane-wave PAW DFT in VASP 6.6.1 (a patched build, r10 and r13), at 0 K and without spin, in a neutral periodic cell, Ti₁₀Nd₂O₂₃. It has a cutoff of 600 eV, mostly the GW potentials, a correction for Pulay stress, and 8 k-points, moved a quarter of a step off Γ. The 4f shell of Nd is held in the core. The learned potential PET-MAD relaxed all 38 distinct arrangements of the added and missing atoms. It then searched for distortions from 212 shaken starts, and PBEsol relaxed its lowest 2 minima and went on from the lowest. The arrangements had two searches, of which the second and longer favoured symmetric ones, and replaced the first only if PBEsol put it 3 meV per formula unit lower. Each functional relaxed the atoms and the lattice itself, and went on downhill wherever a vibration at Γ was unstable, alone or with a strain, whose stiffness was taken from the learned potential. So only distortions with this cell's period were tried. Each other phase has its own search and relaxations, in a cell and on a k-mesh of its own. The α-PbO₂-type cell had no test of its vibrations in DFT. For the α-PbO₂-type cell, each functional relaxed PBEsol's lowest form and at least one other, which PBEsol put within 20 meV per formula unit of its lowest, or within 5 meV for each 1% less volume, and which was over 2% denser or the first search's lowest. Each kept its own lowest that was still that phase. In r²SCAN+rVV10 and the LDA the kept form came from a start that PBEsol had put higher. The other functionals then relaxed each such form too, and took it if it was lower and still that phase. Since the functionals then had different forms of the anatase cell, PBEsol relaxed another functional's form too. That gave no minimum of this phase over 0.5 meV per formula unit below the one that each functional already had, which may be such a form itself. HSE06's energies are for the r²SCAN+rVV10 structures, as PBEsol's on a fine k-mesh plus the hybrid's change from it on a coarse one. For the α-PbO₂-type cell it has the lower of two: on the form that r²SCAN+rVV10 kept, and on that functional's relaxation of the one that PBEsol had chosen.", "definitions": "A formula unit is that of the undoped host, TiO₂, with its share of any added or missing atoms. Energies have no zero-point or thermal part, and no surfaces. A cell's framework is the bonds of the cations on Ti's sites, up to 1.3 times each one's mean length. The cell counts as its phase while it keeps most of the ideal framework's bonds, gains few others, and keeps roughly its shape, so it may be tilted, distorted, or rebuilt around a dopant. Coordinations are Hoppe's effective ones.", "known_errors": ["Against measurements, where the first method is judged by marks that were set beforehand.", "The enthalpy from undoped rutile to anatase, brookite and α-PbO₂-type TiO₂, in r²SCAN+rVV10, PBEsol, the LDA and HSE06: 3 changes are off by 169%, 287%, 240% and 305% of their mean size (mark 50%); the sign is right in 0, 0, 0 and 0 of 3 (mark 100%). That misses.", "Every method here puts undoped anatase, brookite and α-PbO₂-type TiO₂ below rutile, though all three are measured to lie above it.", "In four cases, finer k-meshes moved these energies by up to 1.5 meV per formula unit (6% of that difference), and HSE06's by up to 4 meV (1% of that one).", "A doped cell is one arrangement, and not an average over them. So the arrangement, and the cell's shape, can decide the sign of a change, and of a trend with the share.", "The learned potential slightly favours polar forms. Of the first 135 cells that were searched again from another seed, two ended lower, by 1 and 4 meV per formula unit. "], "doubts": ["Some of these results are doubtful; see the notes after them."], "the anatase phase's energy over the rutile one's, in meV per formula unit": {"r²SCAN+rVV10": -42.1, "PBEsol": -80.8, "LDA": -48.1, "HSE06": -115.6, "methods_agree_on_the_sign": "yes"}, "the α-PbO₂-type phase's energy over the rutile one's, in meV per formula unit": {"r²SCAN+rVV10": -105.0, "PBEsol": -100.4, "LDA": -104.4, "HSE06": -116.9, "methods_agree_on_the_sign": "yes"}, "changes": {"from": "rutile TiO₂, stress-free", "the anatase phase's energy over the rutile one's, in meV per formula unit": {"r²SCAN+rVV10": -37.8, "PBEsol": -18.0, "LDA": -13.5, "HSE06": -24.3, "methods_agree_on_the_sign": "yes"}, "the α-PbO₂-type phase's energy over the rutile one's, in meV per formula unit": {"r²SCAN+rVV10": -78.4, "PBEsol": -78.0, "LDA": -75.9, "HSE06": -110.7, "methods_agree_on_the_sign": "yes"}}, "each_phase_in_r²SCAN+rVV10": {"rutile": {"space_group": "P1", "a_b_c_A": [4.653, 4.528, 3.152], "volume_per_formula_unit_A3": 33.04, "mean_bond_A_and_coordination": {"Ti": [1.916, 5.0], "Nd": [2.405, 6.5]}, "framework's_bonds": {"ideal": 69, "lost": 2, "new": 6}, "largest_shift_from_an_ideal_site_A": 1.12, "HSE06_gap_eV": 3.93}, "anatase": {"space_group": "P1", "a_b_c_A": [3.648, 3.534, 11.217], "volume_per_formula_unit_A3": 35.86, "mean_bond_A_and_coordination": {"Ti": [1.909, 5.1], "Nd": [2.394, 6.1]}, "framework's_bonds": {"ideal": 69, "lost": 3, "new": 3}, "largest_shift_from_an_ideal_site_A": 1.39, "HSE06_gap_eV": 4.55}, "α-PbO₂-type": {"space_group": "P-1", "a_b_c_A": [4.806, 5.409, 4.917], "volume_per_formula_unit_A3": 31.88, "mean_bond_A_and_coordination": {"Ti": [1.92, 5.1], "Nd": [2.432, 7.3]}, "framework's_bonds": {"ideal": 69, "lost": 2, "new": 7}, "largest_shift_from_an_ideal_site_A": 1.24, "HSE06_gap_eV": 4.11}}, "notes_on_the_results": {"doubts": ["The rutile cell is partly rebuilt, since its framework has 6 bonds that the ideal phase lacks.", "The anatase cell ends in another form in PBEsol than in the LDA, so their values are for different structures, in which some distances differ by about 0.6 Å or more, even at one volume.", "The anatase cell is partly rebuilt, since in r²SCAN+rVV10 its framework has 3 bonds that the ideal phase lacks.", "The anatase cell is partly rebuilt, since in PBEsol and the LDA its framework has 4 bonds that the ideal phase lacks.", "The α-PbO₂-type cell ends in another form in PBEsol than in r²SCAN+rVV10 and the LDA, so their values are for different structures, in which some distances differ by about 1.4 Å or more, even at one volume.", "The α-PbO₂-type cell is partly rebuilt, since in r²SCAN+rVV10 and the LDA its framework has 7 bonds that the ideal phase lacks.", "The α-PbO₂-type cell is partly rebuilt, since in PBEsol its framework has 10 bonds that the ideal phase lacks.", "The α-PbO₂-type cell is at the edge of what counts as that phase, since in PBEsol its bonds or its shape have changed by more than the search itself allowed.", "HSE06's energy for the α-PbO₂-type cell isn't for the form that r²SCAN+rVV10 kept, but for another of that functional's relaxed forms, which HSE06 puts 38 meV per formula unit lower."]}, "run_times": ["a search with the learned potential PET-MAD, 3 runs (35 atoms): 283 to 323 s each on 16 vCPUs (AMD EPYC, Intel Xeon).", "a search with the learned potential PET-MAD, 3 runs (35 atoms): 255 to 525 s each on 32 vCPUs (AMD EPYC, Intel Xeon).", "PBEsol relaxation in VASP, 15 runs (35 atoms): 263 to 1,237 s each on 32 vCPUs (AMD EPYC, Intel Xeon).", "PBEsol forces on displaced atoms in VASP, 26 runs (35 atoms): 1,097 to 2,460 s each on 32 vCPUs (AMD EPYC, Intel Xeon).", "r²SCAN+rVV10 relaxation in VASP, 12 runs (35 atoms): 695 to 1,507 s each on 32 vCPUs (AMD EPYC, Intel Xeon).", "PBEsol permittivity and Born charges by perturbation theory in VASP, 3 runs (35 atoms): 1,310 to 2,718 s each on 32 vCPUs (AMD EPYC).", "r²SCAN+rVV10 forces on displaced atoms in VASP, 25 runs (35 atoms): 577 to 2,665 s each on 32 vCPUs (AMD EPYC, Intel Xeon).", "LDA relaxation in VASP, 8 runs (35 atoms): 415 to 1,212 s each on 32 vCPUs (AMD EPYC, Intel Xeon).", "LDA forces on displaced atoms in VASP, 19 runs (35 atoms): 156 to 1,972 s each on 32 vCPUs (AMD EPYC, Intel Xeon).", "r²SCAN+rVV10 relaxation under constant forces in VASP, 2 runs (35 atoms): 1,155 to 1,162 s each on 32 vCPUs (AMD EPYC).", "r²SCAN+rVV10 levels on a fine mesh in VASP (35 atoms): 658 s on 32 vCPUs (AMD EPYC).", "PBEsol relaxation under constant forces in VASP, 2 runs (35 atoms): 325 to 327 s each on 32 vCPUs (AMD EPYC).", "PBEsol levels on a fine mesh in VASP, 5 runs (35 atoms): 226 to 382 s each on 32 vCPUs (AMD EPYC, Intel Xeon).", "LDA permittivity and Born charges by perturbation theory in VASP (35 atoms): 778 s on 32 vCPUs (AMD EPYC).", "LDA relaxation under constant forces in VASP, 2 runs (35 atoms): 262 to 263 s each on 32 vCPUs (AMD EPYC, Intel Xeon).", "LDA levels on a fine mesh in VASP (35 atoms): 204 s on 32 vCPUs (Intel Xeon).", "HSE06 single point in VASP, 4 runs (35 atoms): 1,016 to 2,079 s each on 32 vCPUs (AMD EPYC).", "dielectric-dependent hybrid single point in VASP (35 atoms): 1,940 s on 32 vCPUs (AMD EPYC)."]}